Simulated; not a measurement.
{"formula": "CrN2", "space_group": "P-6m2", "property": "large polarons", "method": {"name": "r²SCAN, by Fröhlich's model and Feynman's solution of it, from the band masses, the Born charges and the vibrations at Γ", "program": "dft", "known_error": "In our tests on six simple semiconductors and halides, the electrons' coupling lay within 20% of the value that follows from measurements in five (listed by Devreese, arXiv:cond-mat/0004497) and was half of it in CuCl (whose measured phonon we took from memory), and holes, edges of d or f bands and compounds of Pb, Bi or Po weren't tested."}, "notes": ["Masses are in electron masses, at the polar phonons' energy from each band edge, and α is the Fröhlich coupling. The model leaves out short-range forces, which can trap a carrier whatever its α."], "caution": "Some of these results are doubtful; see the notes after them.", "values": {"electron_frohlich_coupling": 0.011, "electron_polaron_binding_meV": 0.89, "electron_polaron_mass_m_e": 1.2, "hole_frohlich_coupling": 0.008, "hole_polaron_binding_meV": 0.67, "hole_polaron_mass_m_e": 0.67, "mean_longitudinal_polar_phonon_meV": 84}, "structure": {"cell": {"a": 2.707, "c": 3.678}, "sites": [["Cr", "1a", 0, 0, 0], ["N", "2h", "1/3", "2/3", 0.3169]], "relaxed_in": "r²SCAN", "starting_structure": "a calculated one from the Alexandria database"}, "ground_state": {"method": "r²SCAN", "program": "dft", "energy_above_hull_meV_per_atom": 254, "magnetic_order": "none"}, "notes_on_the_results": {"notes": ["ε∞ is 20.69 and ε₀ is 21.0, and 1/ε∞ − 1/ε₀, as a mean over directions, is 0.000775. The longitudinal polar modes that screen most lie between 79 and 102 meV.", "Electrons, at K: the conductivity mass is 1.2, and α uses ⟨√m⟩² = 1.2. Summed over the polar modes, α is 0.01, and with a mean phonon of 84 meV the length √(ħ/2mω) is 6.2 Å. The polaron is bound by 0.89 meV, and its mass is 1.2.", "Holes, at H: the conductivity mass is 0.67, and α uses ⟨√m⟩² = 0.65. Summed over the polar modes, α is 0.01, and with a mean phonon of 83 meV the length √(ħ/2mω) is 8.4 Å. The polaron is bound by 0.67 meV, and its mass is 0.67.", "Each band within 0.12 eV of an edge is calculated out to 0.4 Å⁻¹ from it, and interpolated smoothly between the calculated directions. The conductivity mass is from the carriers' mean squared speed in those bands, by Boltzmann's weights. Their kT is set to two fifths of the phonons' energy, so that a parabolic band's current would be carried at that energy.", "For the coupling and the range of masses, a band is taken as a parabola in each direction, which understates α and the polaron's mass where it flattens further out. Where it doesn't reach the phonons' energy, the parabola is fitted where it comes nearest to that, and is rough. In the coupling, a split-off band counts by its Boltzmann factor at 300 K, or is left out if it's over 0.04 eV away and flat in some direction. A polaron's mass is the conductivity mass times the factor that Feynman's whole solution gives for the ellipsoid that best fits its band.", "With so narrow a calculated gap, ε∞ and a light band's mass can be far off, and the polarons' values with them.", "The remaining notes are on the crystal's structure and ground state.", "Another structure of this formula, one built by analogy in space group P6_3/mmc, lies 18 meV per atom below the crystal.", "At its size, the gap in r²SCAN is typically 20 to 40% too narrow, by our tests, and can be under half the real one."]}, "run_times": {"this_property": ["r²SCAN DFPT Γ-point phonons, permittivity and Born charges with their ground state (3 atoms, 1,296 k-points, further k-points of its own for the field's response): 13 s on 4 vCPUs (AMD EPYC).", "r²SCAN single point with band energies, 4 runs (3 atoms, 1,296 k-points): from 4 s to 5 s (both of those: bands at 1 k-point) on 4 vCPUs (AMD EPYC), summing to 19 s.", "Together these used 2.1 vCPU-minutes."]}}